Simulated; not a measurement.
{"formula": "PdS", "space_group": "P4_2/m", "property": "point defect", "of": {"defect": "interstitial Pd"}, "method": {"name": "r²SCAN supercell at one k-point, searched from several starting structures in PBEsol, corrected for its size, and set against HSE06's band edges", "program": "VASP 6.6.1, with our DFT code for the band edges and the permittivity, and pydefect 0.10.1 for the correction", "known_error": "This sort of defect wasn't checked systematically, but donors' levels deeper than 0.1 eV were 0.4 eV from measured ones on average, and anion vacancies' 0.6 eV; formation energies were 0.5 eV off for Schottky and Frenkel pairs, nearly all in halides, and a like calculation of neutral oxygen vacancies was 0.8 eV off."}, "notes": ["Charges from +4 to 0 were calculated, in a supercell of 64 atoms whose images lie 11.3 Å apart. There, at one mean-value k-point, away from Γ, VASP relaxed 15 defect structures with PBEsol, and then, with r²SCAN, the best at each charge that the defect held. A relaxation stops, often at its first step in the second functional, once it is predicted to gain under 4 meV more in the first or 8 meV in the second, and that gain is counted. One that runs out of steps may have up to 50 meV left. The size correction (after Kumagai and Oba) uses a static permittivity of 18 to 20 by axis, from our DFT code's perturbation theory with r²SCAN. That functional gives this crystal a direct gap of only 0.29 eV, so the permittivity is a rough one, from a coarse k-mesh that avoids the points of high symmetry."], "caution": "Some of these results are doubtful; see the notes after them.", "structure": {"cell": {"a": 6.474, "c": 6.636}, "sites": [["Pd", "2c", 0, 0.5, 0], ["Pd", "2e", 0, 0, 0.25], ["Pd", "4j", 0.4681, 0.2573, 0], ["S", "8k", 0.193, 0.3079, 0.2287]], "relaxed_in": "r²SCAN", "starting_structure": "a measured one from the Crystallography Open Database"}, "values": {"host_band_gap_eV": 0.85, "stable_charges": [3, 1, 0], "further_charges_may_be_stable": true, "transition_levels": [{"charges": "+3/+1", "above_valence_band_eV": 0.22, "below_conduction_band_eV": 0.63}, {"charges": "+1/0", "above_valence_band_eV": null, "below_conduction_band_eV": null}], "formation_energy_with_fermi_level_at_valence_band_top_eV": {"+3": 0.33, "+2": 0.62, "+1": 0.77, "0": null}, "formation_energy_with_fermi_level_in_mid_gap_eV": 1.2, "growth_for_these_energies": {"favours_the_defect": "most", "chemical_potentials_from_elements_at_0_K_eV": {"Pd": -0.08}, "in_equilibrium_with": ["solid Pd₁₆S₇ from the Materials Project"]}, "opposite_growth": {"chemical_potentials_from_elements_at_0_K_eV": {"Pd": -0.83}, "in_equilibrium_with": ["solid PdS₂ from the Materials Project"], "adds_to_formation_energy_eV": 0.75}, "unpaired_electrons": {"+3": 1, "+1": 1}, "capture_of_a_carrier": {"charge_before": 3, "captures": "electron", "zero_phonon_line_eV": 0.55, "relaxation_energy_eV": 0.26, "mean_phonon_energy_meV": null, "huang_rhys_factor": null, "classical_barrier_to_nonradiative_capture_eV": null, "emission_peak_if_radiative_eV": 0.29, "emission_width_at_300_K_eV": 0.28}}, "ground_state": {"method": "r²SCAN", "program": "our DFT code", "energy_above_hull_meV_per_atom": 0, "magnetic_order": "none"}, "notes_on_the_results": {"notes": ["Aligned by the mean electrostatic potential, HSE06's valence-band top lies 0.56 eV below r²SCAN's, and its conduction-band bottom 0.14 eV above r²SCAN's, whose gap is 0.15 eV with the supercell's settings. Unless it is said below, a deep level stays put while those edges move, so its depth changes by that edge's shift.", "The level (+3/+1) takes more than one electron at once, but there the charge +2 lies 0.08 eV higher, so near that a negative U isn't shown. The level (+1/0) isn't given: a further electron may well be held like the one before it, but this method can't show how deeply. It isn't known whether the defect can turn negative. It isn't clear whether one of its orbitals shifts with a band edge from r²SCAN to HSE06, which leaves its level (+4/+3) unsettled.", "At a charge of +1, with one unpaired electron and 32% of the atoms' spin on one Pd, it has 2 S at 2.24 Å and 3 Pd at 2.53 to 2.67 Å. At a charge of +3, with one unpaired electron and 47% of the atoms' spin on two Pd and one S, it has 3 S at 2.25 to 2.41 Å and 2 Pd at 2.59 to 2.75 Å, and one Pd atom has moved 1.3 Å away from it. At a charge of +4, it has 3 S at 2.28 to 2.41 Å and 2 Pd at 2.59 to 2.75 Å, and one Pd atom has moved 1.3 Å away from it.", "At a charge of +2 it or the atoms near it can rearrange, but the best such structure that was found misses being stable by 0.08 eV where it comes nearest: it has 4 S at 2.37 to 2.42 Å and 4 Pd at 2.64 Å.", "From its element at 0 K, whatever else that would form, it costs 0.08 eV less.", "At a charge of +3 the defect can capture an electron from the conduction-band bottom, which frees 0.55 eV. The atoms then rearrange, by 33.1 amu^½ Å in mass-weighted distance, and give 0.26 eV to phonons, so the emission peaks at 0.29 eV. Of that relaxation, 0.12 eV is the correction for the cell's size, mostly for the ions' polarisation beyond it. The motion and its forces are only those within the cell. An atom moves by 1.5 Å or more, so that distance is too long if a like site lies nearer. By the forces that set off that motion, the phonons' mean energy is 15 meV, and so the Huang–Rhys factor is 18. That makes the band 0.15 eV wide at half its height in the cold, and 0.28 eV at 300 K. The two states' parabolas cross 0.08 eV up, which is the classical barrier to capture without light. Any error in HSE06's gap passes into these energies. This capture is at the level (+3/+2), 0.30 eV above the valence-band top and 0.55 eV below the conduction-band bottom. That isn't among the levels above, since the state at a charge of +2 misses being stable by 0.08 eV where it comes nearest. In that state, it has 4 S at 2.37 to 2.42 Å and 4 Pd at 2.64 Å. One pair of parabolas doesn't describe so long a move, so the phonons' energy, the Huang–Rhys factor and the barrier can't be trusted. In our tests in GaN, this method's emission peaks were 0.15 to 0.9 eV too low.", "Where Pd has a partly filled d or f shell, its levels are less sure, since r²SCAN misplaces such a shell. This method has missed carriers that trap themselves on low-spin Co in its oxides, so it may miss one on Pd here, and a level near a band edge may in truth be deeper. That near the valence-band top, and at so high a charge, (+3/+1) may not lie in the gap at all, given the error of the correction for the cell's size.", "These further numbers aren't settled. By r²SCAN's own states, at +4, +3, +2, +1 and 0, (+1/0) lies 0.04 eV inside the conduction band.", "The energy at a charge of +4 turns on whether one of its orbitals shifts with a band edge from r²SCAN to HSE06, so neither that nor its levels are settled. Whether a charge more positive than +3 is stable isn't known, since that turns on an energy that this method can't give.", "These numbers aren't settled, and are only for information. With the Fermi level at the valence-band top, the formation energy came out at 0.12 eV at a charge of +4 and 1.60 eV or less at 0. A bound isn't a run's energy, but that of the next charge with a weakly bound carrier added. Counted from the valence-band top, the runs put the level (+4/+3) at 0.21 eV.", "The level (+3/+1) lies inside r²SCAN's own valence band, and would leave the gap if it moved with that edge to HSE06's. Each charge's spin was chosen in PBEsol, at a k-point that splits degenerate levels, so a higher one may be the true one. Only its likeliest places were calculated, so a lower one may have been missed. Only the nearest neighbours are listed, so longer bonds may be left out.", "The remaining notes are on the crystal's structure and ground state.", "In r²SCAN, a gap as narrow as this crystal's is often half the real one, or less."]}, "run_times": {"this_property": ["Our DFT code, r²SCAN single point (16 atoms, 36 k-points): 7 s on 4 vCPUs (Intel Xeon 6975P-C).", "Our DFT code, HSE06 single point with band energies (16 atoms, 54 k-points, bands at 4 k-points): 82 s on 16 vCPUs (AMD EPYC).", "Our DFT code, HSE06 single point (16 atoms, 54 k-points): 77 s on 16 vCPUs (Intel Xeon).", "Our DFT code, r²SCAN single point with band energies (16 atoms, 5×5×5 k-mesh, bands at 4 k-points): 16 s on 4 vCPUs (Intel Xeon Platinum 8488C).", "Our DFT code, r²SCAN DFPT permittivity and Born charges with their ground state (16 atoms, 32 k-points): 11 min on 4 vCPUs (Intel Xeon Platinum 8488C).", "Our DFT code, r²SCAN DFPT Γ-point phonons with their ground state (16 atoms, 32 k-points): 68 min on 4 vCPUs (Intel Xeon Platinum 8259CL).", "pydefect, finite-size charge corrections, 17 runs: 2 to 3 s each on 4 vCPUs (AMD EPYC), summing to 41 s.", "Its runs, timed or not, include those on the perfect crystal, and any on an element, but not those behind its hull of competing phases."]}}